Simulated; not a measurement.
{"formula": "Ba(BF4)2", "space_group": "R-3m", "property": "electronic permittivity and Born charges", "method": {"name": "HSE06 perturbation theory, with the ions held, on the structure from r²SCAN", "program": "dft", "known_error": "In our tests of HSE06 on 19 crystals without moments, the electronic permittivity was typically 2% from the measured one, and at worst 35% too low."}, "notes": ["The indices and the reflectance, at normal incidence, hold well below the gap and above the vibrations, and the polarisability is by Clausius and Mossotti's relation. A single permittivity is a mean over directions, and the single index and the reflectance follow from the mean electronic permittivity. The principal indices are listed lowest first, and the birefringence is their spread.", "Tensors have x along a and y in the plane of a and b, and a Born tensor is that of the atom at its site's listed position, with a row for each direction of the field. An element's sites are numbered in the structure's order.", "The structure's stability wasn't tested in HSE06.", "The remaining notes are on the crystal's structure and ground state.", "The gap of a halide in r²SCAN is typically 25 to 35% too narrow, by our tests."], "caution": "The crystal's structure or ground state is in some doubt; see the notes after the results.", "structure": {"cell": {"a": 5.208, "c": 17.874}, "sites": [["Ba", "3a", 0, 0, 0], ["B", "6c", 0, 0, 0.2298], ["F", "6c", 0, 0, 0.1525], ["F", "18h", 0.1456, 0.8544, 0.2581]], "relaxed_in": "r²SCAN", "starting_structure": "a calculated one from the Alexandria database"}, "values": {"electronic_permittivity": 1.96, "refractive_index": 1.4, "principal_refractive_indices": [1.395, 1.395, 1.409], "birefringence": 0.015, "reflectance_below_the_gap": 0.028, "electronic_polarisability_Å3_per_formula_unit": 8.1, "electronic_permittivity_tensor": [[1.95, 0, 0], [0, 1.95, 0], [0, 0, 1.99]], "born_charges_e": [{"site": "Ba", "mean": 2.64, "tensor": [[2.57, 0, 0], [0, 2.57, 0], [0, 0, 2.79]]}, {"site": "B", "mean": 2.34, "tensor": [[2.23, 0, 0], [0, 2.23, 0], [0, 0, 2.58]]}, {"site": "F1", "mean": -0.94, "tensor": [[-0.56, 0, 0], [0, -0.56, 0], [0, 0, -1.7]]}, {"site": "F2", "mean": -0.91, "tensor": [[-1.05, 0.12, -0.25], [0.12, -0.92, 0.14], [-0.25, 0.15, -0.76]]}]}, "ground_state": {"method": "r²SCAN", "program": "dft", "energy_above_hull_meV_per_atom": 14, "magnetic_order": "none"}, "notes_on_the_results": {"notes": ["The remaining notes are on the crystal's structure and ground state.", "The crystal's relaxation began in space group C2/m with 11 atoms in the primitive cell, and ended within 0.03 Å of the higher symmetry of space group R-3m.", "The crystal lies 14 meV per atom above another structure of this formula, a measured one (COD 2016138) in space group C2/m."]}, "run_times": {"this_property": ["HSE06 single point (11 atoms, 18 k-points): 5 s on 16 vCPUs (Intel Xeon).", "HSE06 DFPT permittivity and Born charges with their ground state (11 atoms, 18 k-points, 32-point k-mesh for the field's response in a reduced basis, 384-point k-mesh for the sum of the electric susceptibility, 18-point k-mesh for the exact exchange in that response): 12 min on 16 vCPUs (Intel Xeon).", "Together these used 3.2 vCPU-hours."]}}